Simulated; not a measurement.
{"formula": "MgGeO3", "space_group": "Pbca", "property": "electric field gradients and quadrupole couplings", "method": {"name": "r²SCAN", "program": "dft", "known_error": "In our tests on 74 crystals, 83 quadrupole couplings of various elements lay typically 10% from the measured ones, and within 25% four times in five, though small ones can be far off."}, "notes": ["The gradients are for atoms at rest. Vzz is the tensor's principal value of largest size. A coupling is the size of eQVzz/h, for the isotope's tabulated quadrupole moment Q (Stone, IAEA, INDC(NDS)-0833, 2021). A site's number counts its element's sites in the structure's order.", "The remaining notes are on the crystal's structure and ground state.", "A real form can lie above another if it is made at high pressure or temperature. DFT can also misrank two forms, as r²SCAN puts rutile above anatase, and hcp Co above bcc.", "The gap in r²SCAN is typically 20 to 30% too narrow, by our tests."], "caution": "Some of these results are doubtful; see the notes after them.", "structure": {"cell": {"a": 5.344, "b": 18.852, "c": 8.947}, "sites": [["Mg", "8c", 0.1506, 0.1233, 0.1569], ["Mg", "8c", 0.1583, 0.1222, 0.5115], ["Ge", "8c", 0.0406, 0.7293, 0.6547], ["Ge", "8c", 0.1939, 0.0278, 0.8398], ["O", "8c", 0.0195, 0.6791, 0.1596], ["O", "8c", 0.0335, 0.6871, 0.4853], ["O", "8c", 0.1283, 0.5557, 0.678], ["O", "8c", 0.1616, 0.1931, 0.7085], ["O", "8c", 0.1696, 0.5696, 0.988], ["O", "8c", 0.184, 0.5647, 0.3379]], "relaxed_in": "r²SCAN", "starting_structure": "a calculated one from the Materials Project"}, "values": {"sites": {"Mg1": {"Vzz_1e21_V_per_m2": 0.5, "asymmetry": 0.26, "Vzz_axis": "at 69° to its shortest bond (to O)", "isotope": "25Mg", "quadrupole_coupling_size_MHz": 2.4, "highest_NQR_line_MHz": 0.71}, "Mg2": {"Vzz_1e21_V_per_m2": -1.93, "asymmetry": 0.2, "Vzz_axis": "towards a neighbouring O", "isotope": "25Mg", "quadrupole_coupling_size_MHz": 9.27, "highest_NQR_line_MHz": 2.76}, "Ge1": {"Vzz_1e21_V_per_m2": -9.84, "asymmetry": 0.81, "isotope": "73Ge", "quadrupole_coupling_size_MHz": 46.6, "highest_NQR_line_MHz": 7.34}, "Ge2": {"Vzz_1e21_V_per_m2": -11.2, "asymmetry": 0.23, "isotope": "73Ge", "quadrupole_coupling_size_MHz": 53.2, "highest_NQR_line_MHz": 8.83}, "O1": {"Vzz_1e21_V_per_m2": 9.9, "asymmetry": 0.07, "isotope": "17O", "quadrupole_coupling_size_MHz": 6.13, "highest_NQR_line_MHz": 1.84}, "O2": {"Vzz_1e21_V_per_m2": 9.96, "asymmetry": 0.15, "isotope": "17O", "quadrupole_coupling_size_MHz": 6.17, "highest_NQR_line_MHz": 1.84}, "O3": {"Vzz_1e21_V_per_m2": -11.0, "asymmetry": 0.92, "isotope": "17O", "quadrupole_coupling_size_MHz": 6.78, "highest_NQR_line_MHz": 1.82}, "O4": {"Vzz_1e21_V_per_m2": -9.85, "asymmetry": 0.88, "isotope": "17O", "quadrupole_coupling_size_MHz": 6.1, "highest_NQR_line_MHz": 1.65}, "O5": {"Vzz_1e21_V_per_m2": 10.3, "asymmetry": 0.35, "isotope": "17O", "quadrupole_coupling_size_MHz": 6.35, "highest_NQR_line_MHz": 1.86}, "O6": {"Vzz_1e21_V_per_m2": 9.36, "asymmetry": 0.08, "isotope": "17O", "quadrupole_coupling_size_MHz": 5.79, "highest_NQR_line_MHz": 1.73}}}, "ground_state": {"method": "r²SCAN", "program": "dft", "energy_above_hull_meV_per_atom": 6, "magnetic_order": "none"}, "notes_on_the_results": {"notes": ["Where the asymmetry is near 1, Vzz's sign and axis say little.", "The remaining notes are on the crystal's structure and ground state.", "The crystal lies 6 meV per atom above another structure of this formula, a measured one (COD 9000963) in space group C2/c."]}, "run_times": {"this_property": ["r²SCAN single point with electric field gradients (80 atoms, 48 k-points): 48 s on 16 vCPUs (AMD EPYC)."]}}